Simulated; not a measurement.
{"formula": "SrCaMgAsP", "space_group": "Cmc2_1", "property": "orbital make-up of the electronic states", "method": {"name": "r²SCAN+rVV10, with Löwdin's projections of the states", "program": "our DFT code", "known_error": "In our tests on 61 crystals, our DFT code and VASP agreed within 0.05 eV on a centre and 1 point on a share nine times in ten, but another choice of orbitals often changes a share by 10 to 60% of itself, and typically moves a centre by 0.1 eV, or by 0.3 for an early metal's d and 0.7 for a metal's p."}, "notes": ["Our DFT code projects the states on free atoms' orbitals, made orthogonal by Löwdin's method, and our own script averages over energy, so counts and shares are approximate.", "A shell's centre is the mean energy of the middle 80% of its filled states, over all its element's atoms, and its marks are the means around their 10% and 90% points. Its count includes its share of the bonds, so a formally empty shell has one too.", "Energies are from the valence-band top, and states are counted down to −17 eV. A shell may have gaps between its marks, so its centre is a mean and needn't be a level. Weight in a distant band can pull a mark far out, and the centre too.", "The shares of the highest filled and the lowest empty state are means over any states that are degenerate with them. Those within 0.3 eV can differ, since a flatter band nearby can outweigh that state.", "The rest of the states lies in shells that aren't named, such as most elements' outer s, or in no orbital, as between the atoms. Most metals' empty p shells aren't projected on, so their neighbours' counts and shares take in part of that weight.", "The empty d shells of Sr and Ca are projected on for the shares, and not for the counts.", "The d shells of Sr and Ca are wide enough to take in part of the neighbours' states, so their weight in the filled states can be too high.", "The remaining notes are on the crystal's structure and ground state.", "The gap in r²SCAN+rVV10 is typically 20 to 30% too narrow, by our tests."], "values": {"filled_shells": {"As 4s": {"electrons_per_atom": 1.8, "centre_eV": -9.82, "lower_mark_eV": -10.1, "upper_mark_eV": -8.7}, "As 4p": {"electrons_per_atom": 5.0, "centre_eV": -1.61, "lower_mark_eV": -3.0, "upper_mark_eV": -0.8}, "P 3p": {"electrons_per_atom": 5.0, "centre_eV": -1.72, "lower_mark_eV": -3.3, "upper_mark_eV": -0.8}}, "shares_within_0.3_eV_of_the_valence_band_top_percent": {"P 3p": 55, "As 4p": 32, "Ca 3d": 6, "Sr 4d": 4, "the rest": 3}, "shares_within_0.3_eV_of_the_conduction_band_bottom_percent": {"Sr 4d": 43, "Ca 3d": 39, "P 3p": 2, "As 4p": 1, "the rest": 14}, "shares_of_the_highest_filled_state_percent": {"P 3p": 57, "As 4p": 33, "Ca 3d": 6, "the rest": 3}, "shares_of_the_lowest_empty_state_percent": {"Sr 4d": 44, "Ca 3d": 39, "As 4s": 1, "the rest": 15}}, "structure": {"cell": {"a": 4.328, "b": 16.911, "c": 6.91}, "sites": [["Sr", "4a", 0, 0.1967, 0], ["Ca", "4a", 0, 0.0266, 0.2957], ["Mg", "4a", 0, 0.4052, 0.1354], ["As", "4a", 0, 0.1697, 0.5337], ["P", "4a", 0, 0.4443, 0.5052]], "relaxed_in": "r²SCAN+rVV10", "starting_structure": "a calculated one from the Open Quantum Materials Database"}, "ground_state": {"method": "r²SCAN+rVV10", "program": "our DFT code", "energy_above_hull_meV_per_atom": 1, "magnetic_order": "none"}, "run_times": {"this_property": ["Our DFT code, r²SCAN+rVV10 single point with density of states, 2 runs (10 atoms, 144 k-points, 1,352-point k-mesh for the density of states): 49 to 53 s each on 16 vCPUs (AMD EPYC).", "Of these, the runs added for the analysis of the shells (methods run: r²SCAN+rVV10) used 14 vCPU-minutes.", "Of these, the runs added for the analysis of the band edges (methods run: r²SCAN+rVV10) used 13 vCPU-minutes.", "A calculation may also rest on runs that weren't added for it."]}}